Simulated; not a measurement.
{"formula": "MgZrPt", "space_group": "Pnma", "property": "Bader charges", "method": {"name": "r²SCAN, with Bader's analysis of the density", "program": "our DFT code", "known_error": "In our tests on over 100 crystals, our DFT code's and VASP's mean charges of an element differed by 0.01 e in the median, and by about 0.3 e at most, in perchlorates, where our DFT code's match a calculation with all the electrons."}, "notes": ["A Bader charge is not an oxidation state: in a salt it's usually smaller, and in an alloy it also counts how the atoms share the space.", "Our own script averages the atoms' charges, and gives any maximum of the density on a bond between two like atoms of a non-metal or metalloid to those atoms.", "Electrons between the atoms, as in an electride, count as an atom's unless the density has a maximum there.", "The values leave out spin–orbit coupling."], "structure": {"cell": {"a": 6.525, "b": 4.355, "c": 8.072}, "sites": [["Mg", "4c", 0.1381, 0.25, 0.0624], ["Zr", "4c", 0.0244, 0.25, 0.6738], ["Pt", "4c", 0.2267, 0.25, 0.3873]], "relaxed_in": "r²SCAN", "starting_structure": "a calculated one from the Alexandria database"}, "values": {"mean_charges_e": {"Mg": 1.53, "Zr": 1.54, "Pt": -3.07}, "mean_basin_volumes_Å3": {"Mg": 5.9, "Zr": 15.8, "Pt": 35.6}}, "ground_state": {"method": "r²SCAN", "program": "our DFT code", "energy_above_hull_meV_per_atom": 36, "magnetic_order": "none"}, "notes_on_the_results": {"notes": ["The remaining notes are on the crystal's structure and ground state.", "The crystal lies 36 meV per atom above another structure of this formula, one built by analogy with a form of CaPtGa, in space group Pnma too but with its atoms arranged differently."]}, "run_times": {"this_property": ["Our DFT code, r²SCAN single point with Bader charges (12 atoms, 360 k-points): 41 s on 4 vCPUs (AMD EPYC)."]}}